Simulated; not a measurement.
{"formula": "Cu2MnSnSe2S2", "space_group": "C2", "property": "dielectric response", "method": {"name": "r²SCAN finite displacements for the vibrations and the Born charges, by forces and Berry phases, and PBEsol+U (U = 3.9 eV on Mn) perturbation theory for the electronic permittivity, at 0 K, in its magnetic order", "program": "dft", "known_error": "In our tests on magnetic insulators, nearly all with a U, PBEsol's electronic permittivity on its own structures was typically 17% above the measured one (17 crystals, whose mean errors ran from 5 to 40%), and in CrN, where it stood in as it does here, both permittivities were about 35% above those of one measured film."}, "notes": ["The values leave out spin–orbit coupling.", "The remaining notes are on the crystal's structure and ground state.", "r²SCAN can choose the wrong magnetic order, or give one to a crystal that really has none."], "caution": "Some of these results are doubtful; see the notes after them.", "structure": {"cell": {"a": 12.428, "b": 5.614, "c": 5.63, "beta": 116.69}, "sites": [["Cu", "4c", 0.2503, 0, 0.2788], ["Mn", "2a", 0, 0.4815, 0], ["Sn", "2b", 0, 0.0066, 0.5], ["Se", "4c", 0.138, 0.746, 0.8919], ["S", "4c", 0.1333, 0.2512, 0.3821]], "relaxed_in": "r²SCAN", "starting_structure": "a calculated one from the Open Quantum Materials Database"}, "values": {"static_permittivity": null, "electronic_permittivity": null, "ionic_permittivity": null, "refractive_index": null, "principal_refractive_indices": null, "birefringence": null, "reflectance_below_the_gap": null, "electronic_polarisability_Å3_per_formula_unit": null, "static_permittivity_tensor": null, "electronic_permittivity_tensor": null, "born_charges_e": null, "infrared_active_frequencies_cm-1": null, "permittivity_that_each_adds": null, "other_optical_frequencies_cm-1": null, "highest_polar_longitudinal_frequency_cm-1": null}, "ground_state": {"method": "r²SCAN", "program": "dft", "energy_above_hull_meV_per_atom": 25, "magnetic_order": "antiferromagnetic"}, "notes_on_the_results": {"notes": ["Perturbation theory here doesn't take r²SCAN with spin, so the electronic permittivity is PBEsol+U's, on the same structure. HSE06 gave no electronic permittivity. The response to a field didn't converge with the k-points of our usual mesh, and no finer one was run. So PBEsol stood in for HSE06, with a U of 3.9 eV on Mn. In our tests PBEsol+U's value was 8 to 34% above HSE06's in seven magnets, and 81% in one with a narrow gap, so it doesn't compare well with another crystal's in HSE06.", "The numbers that follow are only as calculated, and are too unsure to count as results. In PBEsol+U the gap is only 0.05 eV, under our limit of 0.1 eV, below which the response to a field may not be converged.", "Electronic permittivity ε∞, with the ions held: 14.44 along b, and from 14.03 to 17.86 in the plane of a and c, with a mean of 15.45. Well below the gap and above the vibrations, the mean gives a refractive index of 3.930, and the birefringence is 0.481.", "Born charges in e, as means over directions: Cu +0.88 (principal values +0.60, +0.98 and +1.05), Mn +2.00 (principal values +1.63, +2.17 and +2.19), Sn +3.07, Se −1.62 (principal values −2.34, −1.46 and −1.06), S −1.80 (principal values −2.64, −1.64 and −1.11).", "Static permittivity, with the ions free and the cell held: 17.2 along b, and from 16.2 to 20.2 in the plane of a and c, with a mean of 17.9. Of the 2.42 that the ions add to the mean permittivity, 0.32 comes from the vibration at 213 cm⁻¹ (kinetic energy 54% Mn and 42% Se), 0.30 from that at 229 cm⁻¹ (54% Se and 43% Sn) and 0.24 from that at 294 cm⁻¹ (69% S and 25% Mn). The lowest vibration that adds 0.1 or more is at 131 cm⁻¹ (72% Cu and 17% Se), and adds 0.10. The polar vibrations' mean frequency, weighted by what each adds and taken over inverse squares, is 208 cm⁻¹. That leaves out those under 91 cm⁻¹, which together add only 0.08.", "Optical vibrations at Γ, without the longitudinal shift, run from 62 to 320 cm⁻¹, and number 21. The lowest optical vibration's kinetic energy is 47% Cu, 26% Se, 12% Sn and 12% Mn, and the highest one's 83% S and 15% Sn. With the field that a long polar wave brings, the highest frequency in any direction is 327 cm⁻¹.", "A comparison in PBEsol, with a U of 3.9 eV on Mn, on the crystal relaxed again, gave no result. In PBEsol+U the crystal has no gap, so it screens a steady field completely. That relaxation, and any run in PBEsol with phonons or Berry phases, count in this record's times, but not in its values.", "The remaining notes are on the crystal's structure and ground state.", "Without a U, the gap in r²SCAN of a compound with moments on an open d shell can be several times too narrow."]}, "run_times": {"this_property": ["r²SCAN finite-difference Γ-point phonons with their ground state (16 atoms, 120 k-points, spin-polarised): 19 min on 16 vCPUs (Intel Xeon).", "r²SCAN single point with Berry-phase polarisation, 25 runs (16 atoms, 7×7×7 k-mesh, spin-polarised): 1.8 to 9.4 min each on 16 vCPUs, summing to 2.1 h.", "HSE06 single point (16 atoms, 30 k-points, spin-polarised): 86 s on 16 vCPUs (Intel Xeon).", "HSE06 DFPT permittivity and Born charges with their ground state (16 atoms, 30 k-points, spin-polarised): 93 min on 32 vCPUs (Intel Xeon).", "PBEsol+U single point, 6 runs (16 atoms, spin-polarised): from 10 s (25 k-points, light settings) to 24 s (30 k-points) on 4 vCPUs, summing to 1.8 min.", "PBEsol+U single point, 2 runs (16 atoms, 288 k-points, spin-polarised): 32 to 70 s each on 16 vCPUs.", "PBEsol+U search for the lowest filling of the orbitals, 3 runs (16 atoms, 15 k-points, spin-polarised, light settings): 15 to 36 s each on 4 vCPUs, summing to 83 s.", "PBEsol+U single point with band energies, 5 runs (16 atoms, 288 k-points, spin-polarised): from 28 s (bands at 5 k-points) to 3.7 min (bands at 183 k-points) on 16 vCPUs, summing to 7.0 min.", "PBEsol+U DFPT permittivity and Born charges with their ground state (16 atoms, 120 k-points, 560-point k-mesh for the density and further k-points of its own for the field's response, spin-polarised): 14 min on 32 vCPUs (Intel Xeon).", "PBEsol+U relaxation (16 atoms, 120 k-points, spin-polarised, 7 steps): 49 s on 16 vCPUs (AMD EPYC).", "Together these used 98 vCPU-hours."]}}